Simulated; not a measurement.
{"formula": "MnNi5Te", "space_group": "P4/mmm", "property": "magnetic moments under pressure", "method": {"name": "r²SCAN, from cells of slightly less and more volume with the shape and atoms relaxed, at 0 K", "program": "dft", "known_error": "In our tests of r²SCAN on three strongly magnetic metals, the net moment's fall with pressure was within 12% of the measured one in two of them, but three times too small in YFe₂, and in 29 crystals whose d ln m/d ln V was 1 or more, another meta-GGA found no magnetic order in half, and typically differed by a factor of two in the rest."}, "notes": ["The values leave out spin–orbit coupling.", "The remaining notes are on the crystal's structure and ground state.", "r²SCAN can give a metal moments that are too large, or that the real one lacks, and can choose the wrong order."], "caution": "The crystal's structure or ground state is in some doubt; see the notes after the results.", "structure": {"cell": {"a": 3.602, "c": 7.137}, "sites": [["Mn", "1a", 0, 0, 0], ["Ni", "1c", 0.5, 0.5, 0], ["Ni", "4i", 0, 0.5, 0.2444], ["Te", "1d", 0.5, 0.5, 0.5]], "relaxed_in": "r²SCAN", "starting_structure": "a calculated one from the Alexandria database"}, "values": {"log_moment_slope_with_log_volume": 1.44, "hydrostatic_bulk_modulus_GPa": 140}, "ground_state": {"method": "r²SCAN", "program": "dft", "energy_above_hull_meV_per_atom": 108, "magnetic_order": "ferromagnetic", "kind_of_order_is_decided_in_this_method": false}, "notes_on_the_results": {"notes": ["With 2% less and more volume (steps of 0.02 in ln V), and the shape and atoms relaxed, in the same magnetic order, the pressure changes by +2.96 and −2.64 GPa, which is a bulk modulus of 140 GPa. Each 1% of volume changes a by 0.37% and c by 0.26%.", "The integral of the spin density's size, which is 0.99 μB per atom, changes by −2.76% when squeezed and by +3.00% when stretched, so d ln m/d ln V is 1.44. The net moment changes by −0.150 and +0.166 μB per formula unit.", "The remaining notes are on the crystal's structure and ground state.", "The magnetic order is undecided, since the lowest states are too close to rank with confidence."]}, "run_times": {"this_property": ["r²SCAN relaxation in a fixed cell, 5 runs (7 atoms, 968 k-points, spin-polarised): from 12 s to 27 s (both of those: 3 steps) on 16 vCPUs (Intel Xeon), summing to 93 s."]}}